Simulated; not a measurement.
{"fragment": "SiH3SiHSiH3", "formula": "Si3H7", "covered_by": "CH2CHCH2*, 6 in the cell, or 3.8 a nm²", "face": "PtSi(011)", "about": "Part of a network of reactions for the thermal atomic layer deposition of PtSi on itself. The slab was cut from the crystal at rev-vdW-DF2's lattice (a = 5.657, b = 3.626, c = 5.967 Å), and is 8.2 Å thick, with its lowest 50% of atoms held and Si outermost. In rev-vdW-DF2 it had the lowest surface energy of 37 endings of 9 low-index faces that aren't polar, each in its smallest cell, at chemical potentials midway between those of the film's equilibria with its two neighbouring solids. In rev-vdW-DF2's tests of this slab with Cl, CO and an adatom, a finer k-mesh than the energies' moved an energy of adsorption by up to 0.02 eV (1.4%), and more held layers by 0.11 eV (9.7%), where the percentages are of those energies' mean size.", "method": "Plane-wave PAW DFT in our DFT code. rev-vdW-DF2 made the structures and vibrations, from starts that learned potentials proposed, and r²SCAN+rVV10, optB88-vdW and RPBE are single points on those structures. optB88-vdW is close kin to rev-vdW-DF2, so their agreement shows little. RPBE has no dispersion, so it binds large fragments too weakly, to the slab and to each other. A star marks what is adsorbed. Energies are electronic, with no zero-point energy unless they say so. PET-MAD ran with D3 dispersion. The slab is Pt48Si48, with its lowest 48 atoms held, in a cell of 1.58 nm² by 27.5 Å, with a dipole correction. Its k-mesh is 2×2 shifted for structures and 2×2 shifted for energies, which are extrapolated from a Gaussian smearing of 0.2 eV. Each energy had a search for lower electronic states. rev-vdW-DF2's also tested for a magnet, and the other methods have spin only where it found one. In a bond or a structure the slab's atoms are marked (s) and the layer's (l), and z is from the slab's highest atom under the layer alone. Atoms count as bonded within 1.22 times the sum of their covalent radii plus 0.1 Å, and hollows of different stacking aren't told apart. Wavenumbers are with the slab held still, so by the reduced mass the stretch of a bond to one of its atoms is too low, by up to about half where that atom is much the lighter. The layer is held still too, so the stretch of a heavy atom's bond to one of its light atoms can be several times too low. The layer's copies are spectators, and whatever the equation names is added to them. Every structure has that same count, which stay whole on the slab but are arranged anew, and its energy is taken against the layer alone, as its own search arranged it, which needn't be the lowest way. What is added can squeeze the spectators into the rest of a small cell, which can cost more than on a wide face at this coverage. Only a metal atom that is added, bare or in a complex, may bond to spectators, and not if one of its ligands is their like. Any other bond to one counts as another species, and so as another step. Whether such a layer would form, or last at a process's temperature, isn't tested here.", "the_layer_alone_in_rev-vdW-DF2": {"copies_by_their_bonds": {"C to 1 Si": 4, "C to 1 Pt; C to 1 Si (×2)": 2}}, "known_errors": ["Against 9 binding energies of H, O and small molecules on Ru, Rh and Ir, derived from measurements, the mean absolute error was 0.33 eV (29% of the mean size) in rev-vdW-DF2, 0.49 (43%) in r²SCAN+rVV10, 0.33 (29%) in optB88-vdW and 0.29 (25%) in RPBE. In rev-vdW-DF2, all of them were too strong. RPBE's error is mostly that of NH₃ and two alkanes, which it binds too weakly or not at all. In rev-vdW-DF2, 7 differences between them of over 0.2 eV (0.61 on average) were 25% off, and 100% had the right sign. So rev-vdW-DF2 missed our pass mark (0.2 eV and 25%, with differences under 50% off and 85% right in sign). Trends between faces are barely tested. No measured case had a halogen, a precursor or a large ligand, or was on Mo or a compound.", "That check is of clean faces. Among spectators only two values were checked, water's binding among O on Ru and CO's barrier to burning among O on Rh (with 0.44 of a layer, against the measured 0.5), and the mean absolute error was 0.18 eV (20% of the mean size) in rev-vdW-DF2, 0.33 (37%) in r²SCAN+rVV10, 0.18 (21%) in optB88-vdW and 0.27 (30%) in RPBE. These are too few for a pass.", "A lower arrangement may exist. A fragment that is no step's reactant has seldom had such a start.", "Of 161 random states and tops on covered faces, a search twice as long from another seed found one lower by over 0.1 eV for 29 (18%), by 1.12 eV at most, and only a higher one for 25. It found one for 1 of the 2 that had none.", "In 14 random cases with no spin in the narrower cells, VASP's r²SCAN+rVV10 gave the saddles' heights over their two ends within 0.008 eV of this program's on average (1.0% of their mean size), and 0.04 eV at worst."], "search": "The learned potential PET-MAD relaxed 64 starts, and then 48 changes to the lowest. Some were set aside, as it bonded to a spectator (6 starts); it broke up (1 start). Another learned potential relaxed the lowest again. DFT relaxed 5 of the proposed structures.", "reaction": "3 SiH4(g) → SiH3SiHSiH3* + 2.5 H2(g)", "its_energy_eV": {"covered": {"rev-vdW-DF2": -0.56, "r²SCAN+rVV10": -0.58, "optB88-vdW": -0.79, "RPBE": 0.79, "range": "1.58 eV, 232% of their mean size (0.23 eV without RPBE)", "signs": "differ, but only by RPBE's"}, "clean": {"rev-vdW-DF2": -1.16, "r²SCAN+rVV10": -1.28, "optB88-vdW": -1.18, "RPBE": -0.35}}, "rise_from_the_clean_face_eV": {"rev-vdW-DF2": 0.6, "r²SCAN+rVV10": 0.71, "optB88-vdW": 0.39, "RPBE": 1.15, "range": "0.76 eV, 107% of their mean size (0.32 eV without RPBE)", "signs": "agree"}, "in_rev-vdW-DF2": {"bonded": "Si to 1 Si", "bonded_on_the_clean_face": "Si to 1 Si", "bonds_to_the_slab_Å": {"Si5–Si(s)": [2.36]}, "own_bonds_Å": {"Si1–H2": 1.5, "Si1–H3": 1.5, "Si1–H4": 1.49, "Si1–Si5": 2.35, "Si5–H6": 1.5, "Si5–Si7": 2.35, "Si7–H8": 1.49, "Si7–H9": 1.49, "Si7–H10": 1.5}, "bader_charge_e": 0.01, "bader_charges_e": {"Si1": 1.92, "Si5": 0.66, "Si7": 1.93}, "work_function_eV": {"the_layer_alone": 4.15, "with_it": 4.33}, "wavenumbers_cm-1": "63 75 76 103 106 128 186 231 253 409 424 436 479 515 552 625 655 822 844 894 903 911 938 2098 2119 2120 2142 2167 2178 2185", "to_the_nearest_spectators_Å": ["H8–H(l) 2.30", "Si1–H(l) 2.86", "Si1–H(l) 2.90"], "structure_Å": "Si1 0.00 0.00 3.33; H2 0.46 -0.88 4.45; H3 -0.93 1.03 3.89; H4 -0.77 -0.83 2.36; Si5 1.81 1.07 2.28; H6 3.04 0.67 3.05; Si7 1.38 3.34 2.69; H8 -0.02 3.63 2.26; H9 2.29 4.29 2.01; H10 1.46 3.57 4.18; Si(s) 2.26 0.64 0.00; H(l) -2.26 3.15 2.40; H(l) 0.40 -2.62 2.27; H(l) -2.51 0.66 2.04"}, "run_times": ["a search for a fragment's layers with the learned potential PET-MAD (208 atoms): 12,442 s on 16 vCPUs (AMD EPYC).", "anneals by molecular dynamics, and relaxations with a learned potential, and not DFT (144 atoms): 141 s on one shared H100.", "relaxations with a learned potential, and not DFT, 2 runs (144 to 154 atoms): 2 to 3 s each on one shared H100.", "rev-vdW-DF2 relaxation of a slab in our DFT code, 9 runs (144 to 154 atoms): 223 to 1,546 s each on 16 vCPUs (AMD EPYC, Intel Xeon).", "rev-vdW-DF2 single point on a slab in our DFT code, with a search for lower electronic states, 3 runs (144 to 154 atoms): 88 to 1,578 s each on 16 vCPUs (AMD EPYC, Intel Xeon).", "a search for a fragment's poses with the learned potential PET-MAD (106 atoms): 419 s on 16 vCPUs (AMD EPYC).", "a search for a fragment's poses among spectators with the learned potential PET-MAD (154 atoms): 1,169 s on 16 vCPUs (AMD EPYC).", "r²SCAN+rVV10 single point on a slab in our DFT code, with a search for lower electronic states, 2 runs (144 to 154 atoms): 264 to 1,166 s each on 16 vCPUs (AMD EPYC, Intel Xeon).", "optB88-vdW single point on a slab in our DFT code, with a search for lower electronic states, 2 runs (144 to 154 atoms): 92 to 101 s each on 16 vCPUs (AMD EPYC, Intel Xeon).", "RPBE single point on a slab in our DFT code, with a search for lower electronic states, 2 runs (144 to 154 atoms): 42 to 64 s each on 16 vCPUs (AMD EPYC).", "rev-vdW-DF2 force constants of an adsorbate by finite differences in our DFT code, 2 runs (154 atoms): 870 to 1,142 s each on 16 vCPUs (Intel Xeon)."]}